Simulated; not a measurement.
{"formula": "Mg2V2O7", "space_group": "P-1", "property": "surface energy and band edges", "of": {"face": "(0 1 -1)", "termination": "O, with O at 0.53 Å beneath it as cut"}, "method": {"name": "r²SCAN on a slab, with HSE06 for the band edges that are marked so", "program": "dft", "known_error": "In our tests on ten faces, ionisation energies were on average 0.4 eV off in HSE06 and 0.8 in r²SCAN, and up to 1.1 and 1.7 too low (MgO), and seven faces' affinities 0.3 and 0.4 eV off on average, and up to 0.9 and 1.2; the surface energy is untested."}, "notes": ["The band edges are the crystal's own, and leave out the face's states in the gap.", "The cut isn't flat, but goes round some atoms.", "The cut breaks 11.6 Mg–O (1.99 to 2.06 Å) bonds per nm², for the two new faces together.", "The slab is bare and stoichiometric. A learned potential (PET-OMat) chose its cut and starting positions, from which r²SCAN relaxed it, with its middle held. A reconstruction may have been missed.", "The remaining notes are on the crystal's structure and ground state.", "A real form can lie above another if it is made at high pressure or temperature. DFT can also misrank two forms, as r²SCAN puts rutile above anatase, and hcp Co above bcc.", "In our tests on thirteen oxides of pentavalent V, the gap in r²SCAN was from 13% narrower than the measured one to 30% wider, and more often wider."], "values": {"surface_energy_J_per_m2": 0.88, "ionisation_energy_eV": 8.59, "electron_affinity_eV": 5.47, "ionisation_energy_hse06_eV": 9.36, "electron_affinity_hse06_eV": 5.04, "gap_at_face_eV": 2.09, "filled_surface_states_above_valence_top_eV": 1.03, "tensile_surface_stress_averaged_over_directions_N_per_m": 0.8, "outer_atoms_move_out_from_slab_middle_A": {"O": 0.41}}, "structure": {"cell": {"a": 4.93, "b": 5.406, "c": 10.592, "alpha": 101.01, "beta": 102.39, "gamma": 98.56}, "sites": [["Mg", "2i", 0.012, 0.2896, 0.084], ["Mg", "2i", 0.074, 0.2869, 0.5832], ["V", "2i", 0.3575, 0.2906, 0.8634], ["V", "2i", 0.4621, 0.1523, 0.3598], ["O", "2i", 0.1323, 0.4598, 0.7862], ["O", "2i", 0.1925, 0.0783, 0.9329], ["O", "2i", 0.2094, 0.0543, 0.4378], ["O", "2i", 0.2642, 0.6148, 0.5402], ["O", "2i", 0.2929, 0.5812, 0.0448], ["O", "2i", 0.3172, 0.2636, 0.2344], ["O", "2i", 0.3982, 0.1195, 0.7095]], "relaxed_in": "r²SCAN", "starting_structure": "a measured one from the Crystallography Open Database", "slab": {"atoms": 88, "thickness_A": 20.5, "surface_cell": {"a": 4.93, "b": 10.65, "gamma": 100.0}}}, "ground_state": {"method": "r²SCAN", "program": "dft", "energy_above_hull_meV_per_atom": 9, "magnetic_order": "none"}, "notes_on_the_results": {"notes": ["The remaining notes are on the crystal's structure and ground state.", "The crystal lies 9 meV per atom above another structure of this formula, a measured one (COD 9009746) in space group P2_1/c."]}, "run_times": {"this_property": ["The learned potential PET-OMat, first guess at the structure, which DFT may not use (22 atoms): 13 s on 4 vCPUs (AMD EPYC).", "The learned potential PET-OMat, screening and relaxations of candidate slabs, 3 runs (at most 128 atoms): from 1.9 min (1 face) to 9.2 min (16 faces) on 16 vCPUs, summing to 13 min.", "r²SCAN relaxation in a fixed cell, 6 runs (cell with vacuum): from 2.1 min (44 atoms, 8 k-points, 6 steps) to 7.3 min (88 atoms, 8 k-points, 5 steps) on 16 vCPUs, summing to 23 min.", "r²SCAN single point, 10 runs: from 7 s (22 atoms, 60 k-points) to 82 s (88 atoms, 10 k-points, cell with vacuum) on 16 vCPUs, summing to 5.4 min.", "r²SCAN single point, 2 runs (22 atoms, 50 k-points): 13 to 16 s each on 4 vCPUs (AMD EPYC).", "r²SCAN single point with band energies, 3 runs (cell with vacuum): from 53 s (66 atoms, 10 k-points, bands at 22 k-points) to 3.5 min (66 atoms, 20 k-points, bands at 38 k-points) on 16 vCPUs, summing to 7.2 min.", "r²SCAN single point with band energies, 2 runs (22 atoms, bands at 1 k-point): 10 s (24 k-points) and 13 s (32 k-points) on 4 vCPUs (AMD EPYC).", "HSE06 single point with band energies (22 atoms, 24 k-points, bands at 2 k-points): 2.0 min on 16 vCPUs (AMD EPYC).", "HSE06 single point, 3 runs (cell with vacuum): from 5.5 min (44 atoms, 9 k-points) to 76 min (66 atoms, 6 k-points) on 16 vCPUs, summing to 96 min.", "Together these used 39 vCPU-hours.", "These runs were for 3 cuts of its faces together."]}}